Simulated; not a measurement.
{"formula": "Sr3Rh2Zn2", "space_group": "Pbcm", "property": "plasma frequency and Fermi velocity", "method": {"name": "r²SCAN", "program": "The DFT code and BoltzTraP2 26.3.1", "known_error": "In our tests on 28 metals, its plasma frequencies missed the measured ones by 13% in the median and were mostly too high, most of all in the magnets Fe and FeSn, at 1.7 and 2.6 times the measured."}, "notes": ["BoltzTraP2 interpolated the bands from 392 irreducible k-points. The sums over the Fermi surface are at 300 K, without spin–orbit coupling. The plasma frequency is Drude's, unscreened. All electrons are taken to have one mean free path λ, which isn't calculated. Correlations that make electrons heavier are left out."], "values": {"plasma_frequency_eV": 1.91, "rms_fermi_velocity_1e5_m_per_s": 2.83, "resistivity_times_mean_free_path_1e-16_ohm_m2": 41.8, "lowest_plasma_frequency_eV": 1.85, "highest_plasma_frequency_eV": 1.98, "resistivity_times_mean_free_path_along_best_axis_1e-16_ohm_m2": 37.7, "resistivity_times_mean_free_path_along_worst_axis_1e-16_ohm_m2": 45.3}, "structure": {"cell": {"a": 6.015, "b": 8.161, "c": 14.112}, "sites": [["Sr", "4d", 0.1303, 0.2466, 0.25], ["Sr", "8e", 0.3557, 0.6034, 0.5959], ["Rh", "8e", 0.1392, 0.5274, 0.0903], ["Zn", "4c", 0.0952, 0.25, 0], ["Zn", "4d", 0.3241, 0.5872, 0.25]], "relaxed_in": "r²SCAN", "starting_structure": "a calculated one from the Alexandria database"}, "ground_state": {"method": "r²SCAN", "program": "dft", "energy_above_hull_meV_per_atom": 34, "magnetic_order": "none"}, "notes_on_the_results": {"notes": ["The plasma frequency is 1.98 eV along a, 1.89 along b and 1.85 along c, with a root mean square of 1.91. On their own k-mesh, these sums have 0.43 states per eV and atom at the Fermi level.", "The resistivity times λ is 37.7 × 10⁻¹⁶ Ω m² along a, 43.3 along b and 45.3 along c, with a harmonic mean of 41.8."]}, "run_times": {"this_property": ["r²SCAN single point with band energies, 7 runs (28 atoms, 105 k-points): from 37 s (bands at 30 k-points) to 3.4 min (bands at 320 k-points) on 16 vCPUs (Intel Xeon), summing to 15 min.", "BoltzTraP2, band interpolation and Boltzmann transport, 4 runs (28 atoms, 12 bands): from 2 s (30 irreducible k-points) to 3 s (392 irreducible k-points) on 4 vCPUs (AMD EPYC), summing to 9 s.", "Together these used 4.0 vCPU-hours."]}}